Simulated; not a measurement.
{"formula": "Sr2FeO3", "space_group": "Immm", "property": "altermagnetism and spin splitting", "method": {"name": "r²SCAN+U (U = 2.5 eV on Fe)", "program": "dft", "known_error": "Its classing of a given order agreed with a second analysis for all 137 antiferromagnets in our tests, so it is as sure as the calculated order and structure."}, "notes": ["The remaining notes are on the crystal's structure and ground state.", "In our tests on oxides, the gap in r²SCAN with a U missed measured ones by 0.5 eV on average, and was about as often too wide as too narrow.", "r²SCAN+U can choose the wrong magnetic order, or give one to a crystal that really has none."], "caution": "The crystal's structure or ground state is in some doubt; see the notes after the results.", "structure": {"cell": {"a": 3.533, "b": 3.942, "c": 12.936}, "sites": [["Sr", "4i", 0, 0, 0.3504], ["Fe", "2a", 0, 0, 0], ["O", "2d", 0.5, 0, 0.5], ["O", "4i", 0, 0, 0.1571]], "relaxed_in": "r²SCAN+U (U = 2.5 eV on Fe)", "starting_structure": "a calculated one from the Materials Project"}, "values": {"is_altermagnet": false, "largest_spin_moment_within_a_sphere_μB": 3.36}, "measured": ["Measured on Sr2FeO3 (phase not stated): ordered moment 3.1 μB (for Fe)."], "ground_state": {"method": "r²SCAN+U", "program": "dft", "energy_above_hull_meV_per_atom": 6, "magnetic_order": "antiferromagnetic"}, "notes_on_the_results": {"notes": ["In the calculated order, spins are opposed in all of the Fe–Fe pairs at 3.53 Å and in all at 3.94 Å. The real crystal's pattern can be another.", "It isn't an altermagnet, since a translation takes one spin's atoms to the other's, which makes the two spins' bands the same at every k-point. None of the orders that were searched is one.", "The remaining notes are on the crystal's structure and ground state.", "The lowest calculated mixture of competing phases rests on the fitted energy of Fe, with which that metal's compounds are usually off by 0.1 eV for each of its atoms, and seldom by over 0.3. Alloys and other metal-rich compounds of Fe are left out in r²SCAN+U, and one of them might lower the mixture."]}}